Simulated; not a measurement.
{"formula": "ZnWO4", "space_group": "P2/c", "property": "the elastic constants, and the bulk, shear and Young's moduli", "method": {"name": "small strains, starting from the crystal as relaxed in revPBE", "program": "our DFT code", "run_in": "revPBE", "as_run": ["Our DFT code strained the relaxed crystal, in revPBE."], "by_quantity": ["elastic constant C₁₁, elastic constant C₁₂, elastic constant C₁₃, elastic constant C₃₃, elastic constant C₄₄, elastic constant C₆₆: revPBE; from a calculation that gave no moduli"], "in_general": "The cell is strained slightly along each independent direction, its atoms are relaxed, and the elastic constants are read from the stresses, in the ground state's own method and magnetic order. The moduli are Hill's means for a dense polycrystal at 0 K. They say how a perfect crystal gives at first, and nothing of when it yields or breaks. Our DFT code, VASP or ABINIT gives the forces and stresses, and our own scripts fit the constants to them. Outside our DFT code they also relax the atoms, and they correct VASP's stress for its cutoff."}, "notes": ["Our DFT code strained the relaxed crystal, in revPBE."], "values": {"bulk_modulus_in_GPa": null, "shear_modulus_in_GPa": null, "Young's_modulus_in_GPa": null}, "structure": {"cell": {"a": 4.786, "b": 5.948, "c": 4.962, "beta": 91.7}, "sites": [["Zn", "2e", 0, 0.1938, 0.25], ["W", "2f", 0.5, 0.6803, 0.25], ["O", "4g", 0.2471, 0.1328, 0.592], ["O", "4g", 0.2862, 0.3958, 0.0586]], "relaxed_in": "revPBE", "starting_structure": "a measured one from the Crystallography Open Database"}, "notes_on_the_results": {"notes": ["Elastic constants in GPa (atoms relaxed under strains of about 1%, x along a and y in the plane of a and b): C₁₁ = 178, C₁₂ = 39.5, C₁₃ = 95.8, C₂₂ = 90.2, C₂₃ = 87.4, C₃₃ = 254, C₄₄ = 38.4, C₅₅ = 51.9, C₆₆ = −0.8, C₁₅ = 28.7, C₂₅ = 35.5, C₃₅ = 7.9, C₄₆ = 10.4.", "The crystal is mechanically unstable, and has no moduli: a strain in the proportions ε₄ = −0.2, ε₆ = 1 lowers its energy."], "on_the_method": {"caveats": ["The crystal is mechanically unstable, and has no moduli: a strain in the proportions ε₄ = −0.2, ε₆ = 1 lowers its energy."]}}, "run_times": {"this_calculation": ["Our DFT code, revPBE relaxation in a fixed cell for the elastic constants, 6 runs (12 atoms, 144 k-points): from 11 s (6 steps) to 2.5 min (8 steps) on 16 vCPUs (Intel Xeon), summing to 5.3 min.", "Our DFT code, revPBE relaxation in a fixed cell for the elastic constants, 3 runs (12 atoms, 144 k-points): from 6 s (1 step) to 42 s (8 steps) on 4 vCPUs, summing to 76 s.", "Together these used 90 vCPU-minutes."]}}